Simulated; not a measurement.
{"formula": "NaF", "space_group": "Fm-3m", "property": "the optical frequencies, with the atoms that move in each", "method": {"name": "lattice dynamics at Γ, starting from the crystal as relaxed in revPBE+D3", "program": "our DFT code", "run_in": "revPBE+D3", "as_run": ["Our DFT code calculated the vibrations at Γ by perturbation theory in revPBE+D3, for the relaxed crystal."], "in_general": "The harmonic frequencies at the zone centre of the primitive cell are calculated in the ground state's own method and magnetic order, for a metal or an insulator. They leave out the longitudinal shift, anharmonicity and the rest of the zone, so they can't show that a crystal is stable. Against 15 or more crystals' measurements, r²SCAN's and HSE06's highest frequency was typically 2 or 3% off, more if soft. Our DFT code gives the force constants, or VASP the forces on displaced atoms, from which our own scripts take them. The scripts impose the crystal's symmetry and the acoustic sum rule, and find the modes."}, "notes": ["Our DFT code calculated the vibrations at Γ by perturbation theory in revPBE+D3, for the relaxed crystal."], "structure": {"cell": {"a": 4.658}, "sites": [["Na", "4a", 0, 0, 0], ["F", "4b", 0.5, 0.5, 0.5]], "relaxed_in": "revPBE+D3", "starting_structure": "a measured one from the Crystallography Open Database"}, "values": {"lowest_optical_vibration_at_Γ_in_cm⁻¹": 247, "highest_vibration_at_Γ_without_the_longitudinal_shift_in_cm⁻¹": 247}, "notes_on_the_results": {"notes": ["Optical vibrations at Γ in cm⁻¹: 247 (×3). Its kinetic energy is 55% F and 45% Na. In a polar crystal these are the transverse frequencies.", "Each element's frequency in cm⁻¹, if one of its atoms moved in every primitive cell, all in step, with the other atoms held, as a root mean square over sites and directions: Na 166 and F 183. That leaves out the forces between an atom and its own copies, the nearest 3.3 Å away, so an atom that moved alone could be far faster. The root mean square of all the frequencies at Γ, with the three acoustic ones as zero, is 175 cm⁻¹."]}, "run_times": {"this_calculation": ["Our DFT code, revPBE+D3 DFPT Γ-point phonons with their ground state (2 atoms, 7×7×7 k-mesh): 4 s on 4 vCPUs (Intel Xeon)."]}}